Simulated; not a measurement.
{"formula": "KV2O4(IO3)3", "space_group": "Ima2", "property": "relaxed structure and ground state", "method": {"name": "vdW-DF3-opt2", "program": "VASP 6.6.1", "in_general": "The crystal is relaxed with density functional theory in VASP, a plane-wave PAW code, using vdW-DF3-opt2, a nonlocal van der Waals functional, with spin. DFT starts from a learned potential's guess (PET-MAD or PET-OMat) where that lies near the starting structure, and from the starting structure too where the guess goes far. A few collinear magnetic orders are tried wherever a moment survives, and the relaxation keeps the starting symmetry unless such an order lowers it. All this is at 0 K, for perfectly ordered crystals, without zero-point energy, spin–orbit coupling or a Hubbard U. VASP gives the energies, forces and stresses, and our own optimiser moves the atoms and the cell, with the stress corrected for the finite cutoff."}, "values": {"volume_Å3_per_atom": 14.57, "density_g_per_cm3": 4.38, "formation_energy_eV_per_atom": -1.336, "band_gap_eV": 1.47, "least_direct_gap_eV": 1.47, "magnetic_order": "none"}, "structure": {"cell": {"a": 13.824, "b": 10.17, "c": 7.875}, "sites": [["K", "4b", 0.25, 0.1094, -0.0125], ["V", "8c", 0.1285, 0.019, 0.4535], ["I", "4b", 0.25, 0.7256, 0.2152], ["I", "8c", 0.0087, 0.251, 0.2155], ["O", "4a", 0, 0, 0.5075], ["O", "4b", 0.25, 0.5187, 0.8747], ["O", "4b", 0.25, 0.6544, 0.4272], ["O", "8c", 0.0367, 0.1539, 0.9034], ["O", "8c", 0.099, 0.111, 0.2479], ["O", "8c", 0.0986, 0.6571, 0.7914], ["O", "8c", 0.1489, 0.617, 0.1323], ["O", "8c", 0.1527, 0.1454, 0.5751]], "relaxed_in": "vdW-DF3-opt2", "starting_structure": "a measured one from the Crystallography Open Database", "before_relaxation": {"space_group": "Ima2", "cell": {"a": 14.136, "b": 10.201, "c": 8.064}, "sites": [["K", "4b", 0.25, 0.1102, 0], ["V", "8c", 0.1285, 0.0163, 0.4576], ["I", "4b", 0.25, 0.7178, 0.2138], ["I", "8c", 0.0088, 0.2446, 0.2306], ["O", "4a", 0, 0, 0.5167], ["O", "4b", 0.25, 0.5158, 0.8722], ["O", "4b", 0.25, 0.6489, 0.4195], ["O", "8c", 0.0384, 0.1574, 0.9034], ["O", "8c", 0.0968, 0.111, 0.2551], ["O", "8c", 0.0973, 0.6564, 0.8021], ["O", "8c", 0.1522, 0.6196, 0.1287], ["O", "8c", 0.1542, 0.1411, 0.5747]]}}, "measured": ["Measured at an unlisted temperature: a = 14.136 Å, b = 10.201 Å and c = 8.064 Å (Sun et al., Journal of the American Chemical Society, 2011; COD 4105915). The relaxed volume is 4.8% smaller. In the measured cell, the relaxed fractional coordinates put every atom within 0.12 Å of its measured place. One I atom's 3 nearest O in the measured crystal lie at a mean of 1.83 Å, and in the relaxed one the same atoms lie at a mean of 1.87 Å. Either the calculation or the measurement may be at fault, since published coordinates are often much less sure than the cell."], "notes_on_the_results": {"notes": ["Relaxed KV₂O₄(IO₃)₃: space group Ima2, 38 atoms in the primitive cell, 14.57 Å³ per atom, 4.38 g/cm³", "Neighbours: K has 10 O at 2.72 to 3.53 Å [2 more O at 3.88 Å]. V has 6 O (5 at 1.64 to 1.99 and 1 at 2.24 Å) [VO₆ octahedron, uneven bonds, angles 79 to 100°]. I1 has 5 O (1 at 1.82, 2 at 1.90 and 2 at 2.48 Å) [IO₃ trigonal pyramid]. I2 has 3 O (1 at 1.81, 1 at 1.86 and 1 at 1.91 Å) [IO₃ trigonal pyramid]. O1 has 2 V at 1.84 Å (153° apart). O2 has 2 V at 1.83 Å (133° apart) and 1 K at 3.32 Å. O3 has 1 I at 1.82 Å and 1 K at 2.72 Å. O4 has 1 I at 1.81 Å and 1 K at 3.06 Å. O5 has 1 I at 1.91 Å, 1 V at 1.91 Å (I–O–V 128°) and 1 K at 2.93 Å. O6 has 2 I at 1.86 and 2.48 Å and 1 V at 2.24 Å. O7 has 1 I at 1.90 Å and 1 V at 1.99 Å (I–O–V 139°). O8 has 1 V at 1.64 Å and 2 K at 2.92 and 3.53 Å. The shortest V–V distance is 3.36 Å.", "Formation energy: −1.336 eV per atom, from bcc K (space group Im-3m), bcc V (space group Im-3m), solid I₂ (space group Cmce) and O₂ molecules.", "Magnetism: no moments survive from a start with parallel spins.", "Band gap (vdW-DF3-opt2): 1.47 eV, direct, at the zone-boundary point k = (1, 0, 0). Here k is in the reciprocal axes of the conventional cell."]}, "run_times": {"this_calculation": ["The learned potential PET-OMat, first guess at the structure, which DFT may not use (38 atoms): 9 s on 4 vCPUs (Intel Xeon).", "VASP, vdW-DF3-opt2 single point, 2 runs (38 atoms): 7.9 min (16 k-points, spin-polarised, light settings) and 9.8 min (45 k-points) on 32 vCPUs (AMD EPYC).", "The learned potential PET-OMat, finite-difference Hessian to precondition DFT's relaxation (38 atoms): 12 s on 4 vCPUs (Intel Xeon).", "VASP, vdW-DF3-opt2 relaxation (38 atoms, 16 k-points, 6 steps): 17 min on 32 vCPUs (AMD EPYC).", "VASP, vdW-DF3-opt2 single point with band energies (38 atoms, 3×3×3 k-mesh, bands at 41 k-points): 14 min on 32 vCPUs (AMD EPYC).", "Together these used 26 vCPU-hours."]}}